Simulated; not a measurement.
{"material": "amorphous SiO₂/largely crystalline HfO₂ with an oxide layer of 75% P and 25% Dy", "family": "dipole layers between amorphous silica and largely crystalline hafnia", "design": {"dopant": "Dy", "codopant": "P", "share": 75}, "added_cations_1e14_per_cm2": {"Dy": 1.81, "P": 5.44}, "method": "Learned potentials made this structure. NEP89 quenched the two films, and PET-MAD relaxed them, and then, with every mass set to 25 u, melted the middle of the stack at 5000 K, held it at 3200 K for 4.5 ps, cooled it to 1400 K in 9 ps and then to 100 K, and relaxed it. r²SCAN in our DFT code at 500 eV (PAW, Γ point, dipole correction) then relaxed it for up to 12 steps, towards 0.12 eV/Å. Atoms tagged 0 stayed where the potentials put them, and those tagged 2 moved as one body. The undoped stacks' and crystalline oxides' values were calculated beforehand in our DFT code, with the same PAW files. A threshold shift is the vacuum step of a blank, which is the same stack with a layer of HfO₂, less this stack's. The learned potential is poor for open 4f shells, so it melted Y in place of Dy, and only the DFT relaxation tells the two apart. There Dy is trivalent, with its 4f electrons held in the core, so their levels are left out of the gap. In trials with P alone, no chain of bonds joined the silica to the hafnia in 3 of 16 cells. The shift of such a cell is that of two separate faces with the oxide between them, and not of a bonded gate stack.", "check_against_measurements": "This method missed its check: for six elements, differences between mean shifts were 0.32 V off, where 0.25 was allowed and predicting no change gives 0.44. That supports a large change's direction, and not its size. The other quantities are unchecked. Measured with Dy alone, in other stacks: about −0.25 V from a 1 nm cap, of which an unknown share reached the interface (Van Elshocht et al., Journal of Vacuum Science and Technology B 27, 209, 2009). No measured shift was compared for P.", "limits": "There is no silicon channel, gate metal or fixed charge, and the layer was put at the interface by hand. The potentials have no explicit long-range electrostatics. PET-MAD's energies favour large dipoles more than r²SCAN's do, so it probably exaggerates differences between layers. The slab's free faces can set its gap. The melt's height is fixed by an assumed volume for each oxide, which the added thickness mostly repeats.", "note": "This is one small glass. Its step scatters from glass to glass by 0.6 to 1.2 V, depending on the layer, so only the mean of many is a prediction. A state's shares are as our DFT code divides it among the atoms, and another division would give other shares.", "caution": "Some of these results are doubtful; see the notes after them.", "zero_of_the_shifts": "The blank only adds HfO₂ to HfO₂, which should shift nothing, yet its vacuum step lies 0.26 ± 0.05 V from that of the stack with no layer, for an unknown cause. So the zero of these shifts is unsure by about that much, and those from the blank were mostly more negative than the measured ones.", "threshold_shift_of_all_cells_V": {"mean": -0.463, "standard_error": 0.103, "cells": 126, "mean_from_the_stack_with_no_layer": -0.189}, "r2SCAN": {"vacuum_step_hafnia_less_silica_eV": -0.277, "slab_gap_eV": 4.189, "highest_filled_state_shares": {"O": 0.95, "Si": 0.0, "Hf": 0.04, "P": 0.0, "Dy": 0.0}, "lowest_empty_state_shares": {"O": 0.31, "Si": 0.0, "Hf": 0.65, "P": 0.04, "Dy": 0.0}, "threshold_shift_V": -1.118, "largest_force_left_eV_per_angstrom": 0.075, "dopants": {"Dy": {"effective_coordination_number": 5.23, "oxygen_bond_angstrom": 2.226, "share_of_its_oxygens_on_Si": 0.09, "share_of_its_oxygens_on_Hf": 0.45}, "P": {"effective_coordination_number": 3.86, "oxygen_bond_angstrom": 1.528, "share_of_its_oxygens_on_Si": 0.19, "share_of_its_oxygens_on_Hf": 0.43}}, "Si_O_Si_bridges": 45, "oxygens_on_one_Si": 6, "O_O_bonds": 0}, "structure_from_the_learned_potentials": {"cell_angstrom": [10.5, 10.5, 30.0], "elements": "O O Si O Si O O O O O Si Si O O O O O O O Si O O Si O O O O O Si O O O O Si O Si O Si O O Si O O O Si O O O Si O Si Si Si Si Si O O O O O O O O O Si Si Si Si O Si O Si O O O Hf O O O O O O O Hf Hf O O O O O Hf Hf O O O O O O Hf Hf O O Hf O Hf O O Hf Hf O Hf Hf O O Hf O Hf O O Hf O O O O O O Hf O Hf O O Hf O O O Hf O Hf Hf O O Hf Hf O P O O O O O O O O Dy P O P O O O O Dy O O P P O P O O", "tags": "11101100100001111100010011001010101110101001101101000000001100000111111121221212111222211121221111211111122112211222122221212222112211121122211211111111111111111111111111", "positions_angstrom": [[2.538, 3.437, 11.919], [10.235, 4.635, 9.463], [1.234, 0.681, 9.177], [2.556, 7.418, 8.637], [3.2, 0.926, 16.066], [8.615, 7.885, 14.12], [2.048, 0.667, 7.81], [3.734, 3.728, 5.877], [1.285, 9.645, 9.738], [0.396, 8.59, 7.593], [4.088, 7.032, 8.287], [5.14, 9.681, 6.758], [4.251, 5.845, 7.199], [4.054, 0.868, 14.7], [4.08, 0.983, 17.358], [8.381, 3.873, 12.254], [0.243, 7.273, 9.838], [0.872, 5.5, 11.653], [7.866, 5.01, 7.488], [4.957, 4.532, 6.561], [5.914, 10.472, 7.959], [8.293, 10.412, 9.126], [1.022, 4.642, 8.45], [4.654, 8.32, 7.497], [8.559, 1.76, 10.844], [6.292, 9.18, 10.185], [7.579, 8.41, 7.788], [7.849, 2.363, 8.227], [1.801, 1.994, 11.838], [9.134, 9.117, 5.716], [2.419, 0.811, 12.738], [1.551, 3.405, 7.538], [7.21, 4.206, 9.867], [1.189, 8.236, 8.941], [4.872, 10.435, 12.235], [10.256, 5.909, 10.534], [5.113, 7.82, 11.988], [7.139, 3.821, 8.307], [3.564, 5.761, 11.656], [9.204, 5.132, 5.345], [2.31, 4.866, 11.19], [6.347, 9.361, 5.682], [3.873, 10.435, 6.085], [2.254, 4.841, 9.538], [5.817, 9.235, 11.719], [7.524, 7.031, 5.601], [6.233, 5.538, 11.767], [1.95, 1.584, 10.286], [2.306, 0.413, 6.227], [3.458, 8.959, 13.939], [7.704, 5.474, 5.939], [7.001, 9.549, 8.783], [0.225, 5.644, 5.732], [2.143, 3.384, 5.997], [7.676, 8.526, 6.163], [5.615, 3.677, 7.778], [6.231, 4.824, 5.532], [2.024, 1.841, 5.493], [4.941, 6.636, 9.61], [10.306, 1.396, 8.886], [0.423, 7.21, 5.276], [0.58, 5.734, 7.326], [1.295, 9.807, 5.561], [1.266, 4.502, 5.168], [0.193, 8.676, 6.001], [4.97, 6.409, 11.225], [7.628, 4.915, 11.244], [8.74, 1.436, 9.252], [8.74, 6.092, 11.05], [9.133, 2.445, 12.181], [8.674, 1.706, 13.602], [3.661, 10.424, 13.393], [9.15, 6.897, 22.998], [0.422, 2.888, 17.764], [7.401, 9.65, 24.771], [5.654, 8.361, 24.392], [3.971, 0.361, 21.145], [2.155, 4.377, 22.808], [7.149, 8.175, 20.521], [3.905, 1.967, 24.83], [9.295, 5.483, 19.253], [5.738, 0.325, 19.146], [7.429, 5.218, 21.033], [9.157, 3.118, 24.396], [0.402, 0.533, 23.297], [5.659, 4.369, 22.811], [0.406, 1.967, 24.825], [8.894, 0.24, 19.14], [0.233, 0.314, 21.09], [5.764, 2.902, 19.38], [9.152, 8.362, 24.39], [9.018, 9.43, 20.622], [3.898, 9.651, 24.766], [7.402, 7.21, 24.818], [3.779, 3.078, 20.816], [2.11, 0.696, 19.401], [3.864, 5.617, 21.157], [7.618, 6.545, 17.191], [7.402, 5.778, 23.291], [0.057, 1.407, 19.324], [7.414, 0.169, 21.292], [2.158, 5.695, 19.168], [5.716, 9.642, 20.721], [5.613, 5.916, 19.267], [2.11, 9.559, 20.616], [3.9, 7.212, 24.817], [3.903, 4.407, 24.763], [2.217, 4.303, 20.651], [4.063, 1.559, 19.374], [0.398, 9.653, 24.762], [3.901, 5.78, 23.291], [3.774, 7.054, 19.159], [0.368, 8.344, 20.955], [7.407, 1.965, 24.832], [3.903, 0.533, 23.304], [0.404, 4.408, 24.759], [0.429, 6.94, 19.5], [5.656, 9.62, 22.813], [2.153, 6.9, 22.994], [5.657, 3.116, 24.398], [2.156, 1.648, 23.009], [4.012, 8.414, 20.592], [5.652, 6.894, 23.001], [1.986, 8.241, 19.044], [2.15, 9.623, 22.808], [9.155, 4.372, 22.808], [2.156, 3.119, 24.394], [5.656, 1.644, 23.016], [9.243, 6.901, 15.813], [8.794, 2.686, 19.587], [9.153, 1.648, 23.012], [7.404, 0.53, 23.304], [0.466, 5.58, 21.169], [6.281, 8.537, 14.789], [0.623, 3.048, 20.557], [2.152, 8.364, 24.387], [4.515, 7.911, 17.619], [5.469, 4.397, 20.651], [0.402, 5.782, 23.286], [7.407, 4.406, 24.766], [9.147, 9.623, 22.811], [9.374, 4.172, 20.712], [7.591, 6.601, 19.329], [0.403, 7.212, 24.813], [8.857, 1.008, 14.958], [10.415, 8.757, 15.977], [2.051, 10.187, 15.92], [8.036, 10.185, 14.821], [0.249, 0.233, 17.525], [10.367, 0.581, 15.052], [9.172, 7.969, 19.08], [7.247, 9.326, 12.588], [0.278, 6.435, 17.282], [7.308, 1.824, 18.295], [1.271, 5.962, 16.184], [5.64, 5.732, 15.775], [0.532, 10.105, 16.223], [8.345, 1.699, 16.154], [6.984, 4.028, 17.166], [1.844, 4.546, 16.506], [0.235, 2.313, 12.217], [4.404, 7.648, 15.532], [2.216, 2.262, 16.097], [0.31, 5.89, 14.986], [1.805, 3.181, 17.279], [7.507, 8.909, 14.054], [2.819, 3.2, 18.41], [6.965, 5.269, 16.33], [2.448, 6.825, 15.979], [8.103, 5.313, 15.252]]}, "structure_after_r2SCAN": {"cell_angstrom": [10.5, 10.5, 30.0], "elements": "O O Si O Si O O O O O Si Si O O O O O O O Si O O Si O O O O O Si O O O O Si O Si O Si O O Si O O O Si O O O Si O Si Si Si Si Si O O O O O O O O O Si Si Si Si O Si O Si O O O Hf O O O O O O O Hf Hf O O O O O Hf Hf O O O O O O Hf Hf O O Hf O Hf O O Hf Hf O Hf Hf O O Hf O Hf O O Hf O O O O O O Hf O Hf O O Hf O O O Hf O Hf Hf O O Hf Hf O P O O O O O O O O Dy P O P O O O O Dy O O P P O P O O", "tags": "11101100100001111100010011001010101110101001101101000000001100000111111121221212111222211121221111211111122112211222122221212222112211121122211211111111111111111111111111", "positions_angstrom": [[2.507, 3.466, 11.902], [10.223, 4.634, 9.448], [1.205, 0.68, 9.16], [2.556, 7.418, 8.637], [3.001, 1.1, 15.887], [8.591, 8.182, 13.971], [2.048, 0.667, 7.81], [3.734, 3.728, 5.877], [1.293, 9.652, 9.73], [0.396, 8.59, 7.593], [4.088, 7.032, 8.287], [5.14, 9.681, 6.758], [4.251, 5.845, 7.199], [3.911, 0.988, 14.554], [3.84, 1.196, 17.197], [8.337, 3.968, 12.217], [0.24, 7.276, 9.82], [0.827, 5.514, 11.637], [7.866, 5.01, 7.488], [4.957, 4.532, 6.561], [5.914, 10.472, 7.959], [8.268, 10.411, 9.181], [1.022, 4.642, 8.45], [4.654, 8.32, 7.497], [8.554, 1.839, 10.794], [6.216, 9.173, 10.137], [7.579, 8.41, 7.788], [7.849, 2.363, 8.227], [1.696, 2.066, 11.805], [9.134, 9.117, 5.716], [2.241, 0.832, 12.662], [1.551, 3.405, 7.538], [7.174, 4.247, 9.851], [1.189, 8.236, 8.941], [4.694, 10.503, 12.081], [10.224, 5.923, 10.509], [5.051, 7.877, 11.969], [7.139, 3.821, 8.307], [3.519, 5.809, 11.66], [9.204, 5.132, 5.345], [2.275, 4.9, 11.192], [6.347, 9.361, 5.682], [3.873, 10.435, 6.085], [2.242, 4.858, 9.538], [5.691, 9.314, 11.649], [7.524, 7.031, 5.601], [6.195, 5.597, 11.758], [1.831, 1.664, 10.25], [2.306, 0.413, 6.227], [3.344, 9.04, 13.818], [7.704, 5.474, 5.939], [7.001, 9.549, 8.783], [0.225, 5.644, 5.732], [2.143, 3.384, 5.997], [7.676, 8.526, 6.163], [5.615, 3.677, 7.778], [6.231, 4.824, 5.532], [2.024, 1.841, 5.493], [4.926, 6.639, 9.609], [10.271, 1.342, 8.798], [0.423, 7.21, 5.276], [0.58, 5.734, 7.326], [1.295, 9.807, 5.561], [1.266, 4.502, 5.168], [0.193, 8.676, 6.001], [4.926, 6.456, 11.228], [7.582, 4.991, 11.211], [8.731, 1.434, 9.24], [8.7, 6.152, 10.976], [9.062, 2.537, 12.144], [8.481, 1.781, 13.484], [3.523, 10.503, 13.283], [8.898, 7.22, 22.797], [0.238, 3.15, 17.532], [7.148, 9.973, 24.571], [5.401, 8.684, 24.191], [3.737, 0.687, 20.945], [1.902, 4.7, 22.607], [6.906, 8.504, 20.289], [3.652, 2.29, 24.63], [9.048, 5.788, 19.054], [5.518, 0.648, 18.964], [7.185, 5.544, 20.833], [8.904, 3.442, 24.195], [0.15, 0.856, 23.096], [5.406, 4.692, 22.61], [0.154, 2.29, 24.624], [8.67, 0.543, 18.916], [-0.021, 0.636, 20.888], [5.53, 3.22, 19.194], [8.899, 8.685, 24.189], [8.767, 9.747, 20.408], [3.645, 9.974, 24.565], [7.149, 7.533, 24.618], [3.518, 3.412, 20.594], [1.878, 1.029, 19.243], [3.617, 5.953, 20.952], [7.393, 6.778, 16.997], [7.15, 6.101, 23.091], [-0.172, 1.726, 19.138], [7.176, 0.5, 21.083], [1.926, 5.986, 18.955], [5.479, 9.965, 20.533], [5.373, 6.206, 19.064], [1.876, 9.876, 20.415], [3.647, 7.535, 24.617], [3.65, 4.73, 24.563], [1.965, 4.636, 20.471], [3.838, 1.873, 19.175], [0.145, 9.976, 24.562], [3.648, 6.103, 23.091], [3.529, 7.354, 18.984], [0.12, 8.666, 20.736], [7.154, 2.288, 24.632], [3.65, 0.856, 23.103], [0.152, 4.731, 24.558], [0.186, 7.254, 19.293], [5.404, 9.943, 22.612], [1.9, 7.223, 22.793], [5.404, 3.438, 24.198], [1.903, 1.97, 22.809], [3.776, 8.74, 20.384], [5.4, 7.217, 22.801], [1.753, 8.546, 18.85], [1.897, 9.946, 22.607], [8.902, 4.695, 22.608], [1.903, 3.442, 24.193], [5.403, 1.967, 22.816], [9.066, 7.127, 15.676], [8.568, 2.984, 19.417], [8.9, 1.971, 22.811], [7.151, 0.854, 23.104], [0.217, 5.909, 20.966], [6.205, 8.537, 14.66], [0.39, 3.386, 20.33], [1.899, 8.687, 24.186], [4.318, 8.17, 17.438], [5.22, 4.712, 20.451], [0.149, 6.105, 23.085], [7.154, 4.729, 24.566], [8.894, 9.946, 22.61], [9.129, 4.489, 20.517], [7.342, 6.902, 19.134], [0.15, 7.535, 24.613], [8.649, 1.159, 14.875], [10.237, 8.938, 15.954], [1.856, 10.358, 15.737], [7.75, 10.375, 14.804], [0.113, 0.494, 17.385], [10.144, 0.696, 14.919], [8.932, 8.266, 18.847], [7.098, 9.544, 12.514], [0.089, 6.575, 17.084], [7.081, 2.109, 18.136], [1.076, 6.164, 15.954], [5.446, 5.847, 15.603], [0.354, 10.296, 16.114], [8.183, 1.928, 16.034], [6.876, 4.246, 17.004], [1.626, 4.722, 16.164], [0.158, 2.432, 12.22], [4.26, 7.76, 15.395], [2.008, 2.431, 15.851], [0.113, 6.164, 14.757], [1.619, 3.398, 17.011], [7.383, 9.084, 13.96], [2.655, 3.477, 18.108], [6.799, 5.47, 16.154], [2.26, 7.027, 15.801], [7.922, 5.553, 15.066]]}, "notes_on_the_results": {"known_limit": "Where our DFT code holds a lanthanide's 4f shell in the core, it uses pslibrary's PAW files with an added f projector. That projector was set by agreement with VASP, so a repeat in VASP isn't wholly independent. "}, "run_times": ["melt and quench of 2 cells with the learned potential PET-MAD, 64 runs (170 atoms): 3,767 to 6,128 s each on 4 vCPUs (AMD EPYC).", "r²SCAN relaxation in our DFT code, 128 runs (170 atoms): 126 to 942 s each on 16 vCPUs (AMD EPYC, Intel Xeon).", "HSE06 single point in our DFT code, 4 runs (170 atoms): 458 to 932 s each on 16 vCPUs (AMD EPYC, Intel Xeon)."]}